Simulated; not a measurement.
{"formula": "ZrO2", "space_group": "Fm-3m", "property": "the optical frequencies, with the atoms that move in each", "method": {"name": "lattice dynamics at Γ, starting from the crystal as relaxed in rVV10", "program": "VASP 6.6.1", "run_in": "rVV10", "as_run": ["VASP calculated the vibrations at Γ from displacements in rVV10, for the relaxed crystal."], "in_general": "The harmonic frequencies at the zone centre of the primitive cell are calculated in the ground state's own method and magnetic order, for a metal or an insulator. They leave out the longitudinal shift, anharmonicity and the rest of the zone, so they can't show that a crystal is stable. Against 15 or more crystals' measurements, r²SCAN's and HSE06's highest frequency was typically 2 or 3% off, more if soft. Our DFT code gives the force constants, or VASP the forces on displaced atoms, from which our own scripts take them. The scripts impose the crystal's symmetry and the acoustic sum rule, and find the modes.", "caveats": ["Pure ZrO₂ is cubic only when very hot. Cubic crystals measured at room temperature usually hold Y or Ca, with O vacancies. This is the pure oxide."]}, "notes": ["VASP calculated the vibrations at Γ from displacements in rVV10, for the relaxed crystal."], "values": {"lowest_optical_vibration_at_Γ_in_cm⁻¹": 230, "highest_vibration_at_Γ_without_the_longitudinal_shift_in_cm⁻¹": 549}, "structure": {"cell": {"a": 5.145}, "sites": [["Zr", "4a", 0, 0, 0], ["O", "8c", 0.25, 0.25, 0.25]], "relaxed_in": "rVV10", "starting_structure": "a measured one from the Crystallography Open Database"}, "notes_on_the_results": {"notes": ["Optical vibrations at Γ in cm⁻¹, each with the element that has the largest share of its kinetic energy: 230 (×3, 74% O), 549 (×3, 100% O). In a polar crystal these are the transverse frequencies.", "Each element's frequency in cm⁻¹, if one of its atoms moved in every primitive cell, all in step, with the other atoms held, as a root mean square over sites and directions: Zr 117 and O 413. That leaves out the forces between an atom and its own copies, the nearest 3.6 Å away, so an atom that moved alone could be far faster. The root mean square of all the frequencies at Γ, with the three acoustic ones as zero, is 344 cm⁻¹."]}, "run_times": {"this_calculation": ["VASP, rVV10 forces in one displaced cell for Γ phonons, 2 runs (3 atoms, 7×7×7 k-mesh): 21 to 27 s each on 16 vCPUs."]}}